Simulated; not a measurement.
{"title": "Co-reactant's ligand exchange, on hydroxylated α-Al₂O₃(0001), with 15.3 bridging OH per nm²: first SiMe₂(NMe₂)₂ binds at O–H and loses NMe₂ as HNMe₂; and in this step H₂O replaces the grafted group's NMe₂ with OH, releasing HNMe₂", "sort": "co-reactant's ligand exchange", "process": "Steps of this sort occur in a co-reactant's half-cycle of atomic layer deposition. These molecules and this surface are one of many combinations that were calculated for comparison, and need not be a working process.", "equation": "O–SiMe₂(NMe₂)* + H₂O → O–SiMe₂(OH)* + HNMe₂", "notation": "A star marks what is bound to the surface. The atoms before a grafted atom count the surface's hydrogens that its ligands have taken, and it may be bonded to more. Me is methyl and NMe₂ is dimethylamido.", "surface": "hydroxylated α-Al₂O₃(0001), with 15.3 bridging OH per nm², carrying the product of O–H* + SiMe₂(NMe₂)₂ → O–SiMe₂(NMe₂)* + HNMe₂. Its Si atom is bonded to one O of the face's own", "molecules": ["SiMe₂(NMe₂)₂, bis(dimethylamino)dimethylsilane", "H₂O, water", "HNMe₂, dimethylamine"], "series": [{"series": "on several surfaces: first SiMe₂(NMe₂)₂ binds at X–H and loses NMe₂ as HNMe₂; and in this step H₂O replaces the grafted group's NMe₂ with OH, releasing HNMe₂", "what_changes": "the surface", "here": "hydroxylated α-Al₂O₃(0001), with 15.3 bridging OH per nm²"}, {"series": "on hydroxylated α-Al₂O₃(0001), with 15.3 bridging OH per nm²: first a precursor of Si binds at O–H and loses NMe₂ as HNMe₂; and in this step H₂O replaces the grafted group's NMe₂ with OH, releasing HNMe₂", "what_changes": "the rest of the precursor", "here": "SiMe₂(NMe₂)₂"}], "method": {"slab": "The slab was cut from the bulk crystal, with 4 Al–O₃–Al layers, of which the lowest is held. Each outer Al was replaced by three H. Its back is bare and relaxed. The cell has r²SCAN+rVV10's own lattice constants. For this record DFT relaxed all but the 35 held atoms of the slab's 171 (Al₄₉SiC₄H₃₂NO₈₄), in a periodic cell of 12.58 by 12.58 Å at 120° (1.37 nm²) that is 25 Å high.", "dft": "Plane-wave PAW DFT in our DFT code, with a cutoff of 540 eV (around which the plane waves fade out), the Γ point alone, Gaussian smearing of 0.01 eV and a dipole correction. Each gas is one molecule in a box, at the same cutoff. Structures were converged on r²SCAN+rVV10's own forces, to 0.03 eV/Å unless a doubt says otherwise, by our optimiser, in which a learned potential only chooses the next point. Each energy is then a single point with a search for lower electronic states, magnetic ones included. The values in HSE06-D3(BJ), rev-vdW-DF2, RPBE and ωB97M-V are such single points on r²SCAN+rVV10's structures, and not those methods' own minima or saddles. RPBE has no dispersion term, so can put a state that dispersion binds, as it does a large adsorbed molecule, far too high.", "search": "Paths were searched with the potential PET-MAD (PET-MAD-S 1.6, learned from r²SCAN without spin), with D3(BJ) added. From 3 choices of reacting atoms it relaxed 160 poses with the bonds half made, tried to climb from 20 of them to saddles, and drove the bonds from 20 other starts, and found 16 paths, repeats included. The choices were of these sorts: at the grafted Si, with the molecule's hydrogen going straight to the NMe₂; at the grafted Si, with the molecule's proton passed on by an OH bonded to two Al. A second learned potential made 132 further searches for saddles and relaxed 200 poses of the adsorbed gas. 4 of the lowest paths were then tried in DFT. The record gives one that runs downhill from the gas if there is one, and otherwise the lowest, preferring those without side reactions. Each saddle has a negative curvature in DFT, and was followed down on both sides. A lower path, or another reaction altogether, may exist. Any barrier between the gas and the path's start wasn't searched for in DFT.", "zero_point_terms": "They are harmonic, from the vibrations of 14 atoms at and around the reacting bonds, with all the others held. Each is for r²SCAN+rVV10's own states, and needn't suit a method whose value is between others. None is given for a value whose free molecule isn't wholly among those atoms.", "warnings": "The optimiser's points go through the program's interface for dynamics, which can warn of a trajectory's energy whenever the search jumps to an unrelated structure. A real change of electronic state at a given structure shows against its single point, and is then listed as a doubt."}, "known_errors": ["This sort of step missed our check against measurements. Against 4 measured apparent activation energies, of silanes with silica's OH and of water with Al–CH₃, with zero-point terms added, r²SCAN+rVV10 was off by 0.27 eV on average (31% of their mean size), and too low in 2. On the same structures the error was 0.26 eV (30%) in HSE06-D3(BJ), 0.28 eV (33%) in rev-vdW-DF2, 0.48 eV (56%) in RPBE. Of 5 differences over 0.3 eV between those cases, r²SCAN+rVV10 had the right sign in 3, and was off by 0.45 eV (55%) on average. One reference was measured in supercritical CO₂, and one is our slope through two measured rates. No barrier of a metal precursor, or on a nitride, was checked. As a rough test of energies, one molecule's ligand exchanges in r²SCAN+rVV10 released this share of a whole cycle's measured heat, which includes the film's condensation: 72% for Al₂O₃.", "In 97 random steps of this kind, searched with one potential, a second search with twice the tries found a path more than 0.1 eV lower, or one with no barrier, in 16, where barriers averaged 0.9 eV. Three slower ones hadn't ended, and neither search can find a mechanism that wasn't among its routes.", "On our structures, mostly of non-metals, VASP's single points repeated 133 of r²SCAN+rVV10's barriers to 0.008 eV on average (1% of their mean size), and 159 reaction energies to 0.012 eV (1%). A finer k-mesh moved such values by under 0.01 eV on average (under 1%), and by 0.17 eV at most.", "Energies are electronic ones, extrapolated to no smearing, with no zero-point, thermal or entropy terms and no spin–orbit coupling. They hold for this slab and coverage, and the slab's size wasn't varied for this case."], "reacting_bonds": {"site_and_mechanism": "at the grafted Si, with the molecule's proton passed on by an OH bonded to two Al", "bonds_to_form": ["Si154–O172", "H173–O128", "H150–N164"], "bonds_to_break": ["O172–H173", "O128–H150"], "bonds_free_to_break_or_stay": ["Si154–N164"]}, "outcome": "Two saddles were found on the path.", "values": [{"quantity": "barrier", "definition": "The energy of saddle 2 less that of the adsorbed complex. It's the path's largest rise from a minimum to a later saddle. The path itself starts 0.13 eV above the latter, and no barrier between those two was calculated.", "eV": {"r²SCAN+rVV10": 1.63, "HSE06-D3(BJ)": 1.78, "rev-vdW-DF2": 1.64, "RPBE": 1.8, "ωB97M-V": 1.69}, "agreement": "The slab's 4 methods with dispersion span 0.15 eV, or 9% of r²SCAN+rVV10's value.", "zero_point_term_to_add_eV": {"r²SCAN+rVV10": -0.02}}, {"quantity": "saddle's energy from the gas", "definition": "The energy of saddle 2 less that of the reactants apart. It's negative where the saddle lies below the gas's level.", "eV": {"r²SCAN+rVV10": 0.97, "HSE06-D3(BJ)": 1.15, "rev-vdW-DF2": 1.02, "RPBE": 1.56, "ωB97M-V": 1.07}, "agreement": "The slab's 4 methods with dispersion agree on the sign, and span 0.18 eV, or 19% of r²SCAN+rVV10's value. RPBE, without dispersion, has the same sign as r²SCAN+rVV10.", "zero_point_term_to_add_eV": {"r²SCAN+rVV10": 0.07}}, {"quantity": "reverse barrier", "definition": "The energy of saddle 2 less that of the path's end. It's the largest such rise on the way back from the path's end.", "eV": {"r²SCAN+rVV10": 1.9, "HSE06-D3(BJ)": 2.04, "rev-vdW-DF2": 1.86, "RPBE": 2.19, "ωB97M-V": 1.93}, "agreement": "The slab's 4 methods with dispersion span 0.18 eV, or 9% of r²SCAN+rVV10's value.", "zero_point_term_to_add_eV": {"r²SCAN+rVV10": -0.1}}, {"quantity": "adsorption energy", "definition": "The energy of the adsorbed complex less that of the reactants apart. It's negative where the gas binds, before it reacts. Only places near the reacting sites were searched.", "eV": {"r²SCAN+rVV10": -0.67, "HSE06-D3(BJ)": -0.64, "rev-vdW-DF2": -0.62, "RPBE": -0.24, "ωB97M-V": -0.61}, "agreement": "The slab's 4 methods with dispersion agree on the sign, and span 0.06 eV, or 9% of r²SCAN+rVV10's value. RPBE, without dispersion, has the same sign as r²SCAN+rVV10.", "zero_point_term_to_add_eV": {"r²SCAN+rVV10": 0.09}}, {"quantity": "reaction energy", "definition": "The energy of the products apart less that of the reactants apart. It's negative where the step releases energy. The surface after was relaxed from this path's end, and may not be in its lowest form.", "eV": {"r²SCAN+rVV10": -0.39, "HSE06-D3(BJ)": -0.33, "rev-vdW-DF2": -0.32, "RPBE": -0.72, "ωB97M-V": -0.31}, "agreement": "The slab's 4 methods with dispersion agree on the sign, and span 0.08 eV, or 21% of r²SCAN+rVV10's value. RPBE, without dispersion, has the same sign as r²SCAN+rVV10."}, {"quantity": "reaction energy to the lowest product found", "definition": "The same equation's energy, to the lowest product of a separate search over sites and conformers, which a learned potential proposed and DFT relaxed. No path to that product was calculated. This case's series take this value. Its route or site, before it relaxed: at the grafted Si, with the molecule's proton passed on by an OH bonded to two Al. In it O121 is bonded to H173, Al107 and Al100; Si154 is bonded to O114, O172, C159 and C155; O172 is bonded to H174 and Si154; H173 is bonded to O121.", "eV": {"r²SCAN+rVV10": -0.56, "HSE06-D3(BJ)": -0.49, "rev-vdW-DF2": -0.5, "RPBE": -0.93, "ωB97M-V": -0.49}, "agreement": "The slab's 4 methods with dispersion agree on the sign, and span 0.07 eV, or 13% of r²SCAN+rVV10's value. RPBE, without dispersion, has the same sign as r²SCAN+rVV10."}, {"quantity": "reaction energy before anything leaves", "definition": "The energy of the path's end less that of the reactants apart.", "eV": {"r²SCAN+rVV10": -0.94, "HSE06-D3(BJ)": -0.89, "rev-vdW-DF2": -0.84, "RPBE": -0.63, "ωB97M-V": -0.86}, "agreement": "The slab's 4 methods with dispersion agree on the sign, and span 0.10 eV, or 11% of r²SCAN+rVV10's value. RPBE, without dispersion, has the same sign as r²SCAN+rVV10.", "zero_point_term_to_add_eV": {"r²SCAN+rVV10": 0.16}}, {"quantity": "desorption energy of what leaves", "definition": "The energy of the products apart less that of the path's end. It includes the surface's relaxation afterwards, and no barrier to it was searched for.", "eV": {"r²SCAN+rVV10": 0.55, "HSE06-D3(BJ)": 0.56, "rev-vdW-DF2": 0.52, "RPBE": -0.09, "ωB97M-V": 0.55}, "agreement": "The slab's 4 methods with dispersion agree on the sign, and span 0.04 eV, or 7% of r²SCAN+rVV10's value. RPBE, without dispersion, has the opposite sign to r²SCAN+rVV10."}], "rate_constants": {"about": "log₁₀ of rates in s⁻¹ over one saddle at one site, by harmonic transition-state theory. Each takes its method's energies, and r²SCAN+rVV10's quantum vibrations of the atoms that the zero-point terms cover, with those under 50 cm⁻¹ raised to that. The spread is that of the methods with dispersion. It isn't the whole error, since tunnelling, other paths, anharmonic motion and the other atoms' entropy are left out. None is given where a barrier is too low for the theory, or from a molecule that the method binds by under 3kT. They haven't been checked against measurements, and aren't rates of growth or etching.", "tables": [{"of": "From the gas over saddle 2. It's for a free site and an ideal gas at 1 Torr, and holds while adsorbed molecules mostly desorb again. None is given where they would mostly fill the site.", "rates": [{"celsius": 100, "log10_per_second": {"r²SCAN+rVV10": -12.0, "HSE06-D3(BJ)": -14.4, "rev-vdW-DF2": -12.7, "RPBE": -19.9, "ωB97M-V": -13.4}, "spread_in_decades": 2.4}, {"celsius": 200, "log10_per_second": {"r²SCAN+rVV10": -9.1, "HSE06-D3(BJ)": -11.0, "rev-vdW-DF2": -9.7, "RPBE": -15.4, "ωB97M-V": -10.3}, "spread_in_decades": 1.9}, {"celsius": 300, "log10_per_second": {"r²SCAN+rVV10": -7.3, "HSE06-D3(BJ)": -8.9, "rev-vdW-DF2": -7.8, "RPBE": -12.5, "ωB97M-V": -8.2}, "spread_in_decades": 1.6}, {"celsius": 400, "log10_per_second": {"r²SCAN+rVV10": -6.0, "HSE06-D3(BJ)": -7.3, "rev-vdW-DF2": -6.4, "RPBE": -10.4, "ωB97M-V": -6.8}, "spread_in_decades": 1.3}]}, {"of": "From the adsorbed complex over saddle 2. The molecule can desorb instead, so this doesn't rank gases by how readily they react.", "rates": [{"celsius": 100, "log10_per_second": {"r²SCAN+rVV10": -9.9, "HSE06-D3(BJ)": -12.0, "rev-vdW-DF2": -10.1, "RPBE": -12.2, "ωB97M-V": -10.6}, "spread_in_decades": 2.1}, {"celsius": 200, "log10_per_second": {"r²SCAN+rVV10": -5.4, "HSE06-D3(BJ)": -7.0, "rev-vdW-DF2": -5.5, "RPBE": -7.2, "ωB97M-V": -6.0}, "spread_in_decades": 1.6}, {"celsius": 300, "log10_per_second": {"r²SCAN+rVV10": -2.5, "HSE06-D3(BJ)": -3.8, "rev-vdW-DF2": -2.6, "RPBE": -3.9, "ωB97M-V": -2.9}, "spread_in_decades": 1.3}, {"celsius": 400, "log10_per_second": {"r²SCAN+rVV10": -0.4, "HSE06-D3(BJ)": -1.5, "rev-vdW-DF2": -0.5, "RPBE": null, "ωB97M-V": -0.8}, "spread_in_decades": 1.1}]}, {"of": "Backwards from the path's end over saddle 2. The molecule can desorb instead, so this doesn't rank gases by how readily they react.", "rates": [{"celsius": 100, "log10_per_second": {"r²SCAN+rVV10": -11.6, "HSE06-D3(BJ)": -13.4, "rev-vdW-DF2": -11.0, "RPBE": null, "ωB97M-V": -12.0}, "spread_in_decades": 2.4}, {"celsius": 200, "log10_per_second": {"r²SCAN+rVV10": -6.4, "HSE06-D3(BJ)": -7.8, "rev-vdW-DF2": -5.9, "RPBE": null, "ωB97M-V": -6.7}, "spread_in_decades": 1.9}, {"celsius": 300, "log10_per_second": {"r²SCAN+rVV10": -3.0, "HSE06-D3(BJ)": -4.1, "rev-vdW-DF2": -2.6, "RPBE": null, "ωB97M-V": -3.2}, "spread_in_decades": 1.5}, {"celsius": 400, "log10_per_second": {"r²SCAN+rVV10": -0.6, "HSE06-D3(BJ)": -1.6, "rev-vdW-DF2": -0.2, "RPBE": null, "ωB97M-V": -0.8}, "spread_in_decades": 1.4}]}]}, "states": {"about": "All of these are r²SCAN+rVV10's, unless a key names another method. An atom's number is its place in the cell, and a bonded neighbour is any atom within about 1.3 times the sum of the covalent radii, which at a saddle can be a mere contact. Energies count from the surface before the step, with any arriving gas far away. An imaginary wavenumber is from DFT's curvature along a direction that the optimiser's model gave, so its size is a lower limit. Stiff vibrations are the harmonic ones above 1300 cm⁻¹, of the atoms around the reacting bonds alone. A slab's gap and edges are those of the whole thin slab at its k-points, surface states and underside included, so they aren't the material's own. Where a molecule has no bound empty level, its LUMO is a state of its box. The dipole is the whole cell's, and is positive where its positive end is on top.", "in_order": [{"state": "the surface before the step", "is": "a minimum", "lengths_Å": {"H150–N164": 3.74, "O128–H150": 0.97, "Si154–N164": 1.76}, "stiff_vibrations_per_cm": [3622], "bonded_neighbours_Å": {"O128": "H150 0.97, Al109 1.81, Al100 1.91", "H150": "O128 0.97", "Si154": "O114 1.64, N164 1.76, C159 1.87, C155 1.87", "N164": "C163 1.46, C165 1.46, Si154 1.76"}, "bader_charges_e": {"O128": -1.5, "H150": 0.62, "Si154": 3.11, "N164": -1.5}, "gap_eV": {"r²SCAN+rVV10": 4.49, "HSE06-D3(BJ)": 5.09}, "band_edges_from_the_vacuum_eV": {"r²SCAN+rVV10": {"highest_filled": -5.14, "lowest_empty": -0.64}, "HSE06-D3(BJ)": {"highest_filled": -5.81, "lowest_empty": -0.72}}, "dipole_e_Å": 0.82}, {"state": "the arriving gas", "is": "a molecule of H₂O", "lengths_Å": {"O172–H173": 0.96}, "stiff_vibrations_per_cm": [1642, 3811, 3913], "bonded_neighbours_Å": {"O172": "H173 0.96, H174 0.96", "H173": "O172 0.96"}, "bader_charges_e": {"O172": -1.13, "H173": 0.57}, "homo_lumo_gap_eV": {"r²SCAN+rVV10": 7.22, "HSE06-D3(BJ)": 7.97}}, {"state": "the adsorbed complex", "is": "a minimum off the path, the lowest that was found with the gas whole, which may lie at another site", "energy_eV": -0.67, "lengths_Å": {"O172–H173": 0.96, "H174–O132": 1.65, "O172–H144": 1.95}, "stiff_vibrations_per_cm": [1643, 3138, 3629, 3867], "bonded_neighbours_Å": {"O132": "H147 0.98, Al106 1.83, Al104 1.96", "H144": "O125 0.97", "O172": "H173 0.96, H174 1.00", "H173": "O172 0.96", "H174": "O172 1.00"}, "bader_charges_e": {"O132": -1.49, "H144": 0.6, "O172": -1.23, "H173": 0.56, "H174": 0.63, "sum over the atoms from the gas": -0.03}, "gap_eV": {"r²SCAN+rVV10": 4.35, "HSE06-D3(BJ)": 4.95}, "dipole_e_Å": 0.77}, {"state": "the path's start", "is": "a minimum", "energy_eV": -0.53, "lengths_Å": {"Si154–O172": 5.0, "H173–O128": 5.13, "H150–N164": 1.68, "O172–H173": 0.96, "O128–H150": 0.99, "Si154–N164": 1.77}}, {"state": "saddle 1", "is": "a saddle", "energy_eV": 0.69, "lengths_Å": {"Si154–O172": 3.83, "H173–O128": 1.99, "H150–N164": 1.11, "O172–H173": 0.99, "O128–H150": 1.63, "Si154–N164": 1.88}, "angles_deg": {"H173–O172–Si154": 57, "N164–Si154–O172": 61, "O172–H173–O128": 177, "H150–O128–H173": 75, "O128–H150–N164": 162, "Si154–N164–H150": 98}, "imaginary_wavenumber_per_cm": 76, "stiff_vibrations_per_cm": [1385, 1538, 1708, 2143, 3374, 3727], "bonded_neighbours_Å": {"O128": "Al109 1.77, Al100 1.88", "H150": "N164 1.11", "Si154": "O114 1.62, C155 1.86, C159 1.87, N164 1.88", "N164": "H150 1.11, C163 1.49, C165 1.49, Si154 1.88", "O172": "H174 0.97, H173 0.99", "H173": "O172 0.99"}, "bader_charges_e": {"O128": -1.61, "H150": 0.52, "Si154": 3.08, "N164": -1.36, "O172": -1.2, "H173": 0.6}, "gap_eV": {"r²SCAN+rVV10": 4.35, "HSE06-D3(BJ)": 5.03}, "dipole_e_Å": 0.94}, {"state": "intermediate 1", "is": "a minimum", "energy_eV": 0.56, "lengths_Å": {"Si154–O172": 3.9, "H173–O128": 1.51, "H150–N164": 1.04, "O172–H173": 1.04, "O128–H150": 2.18, "Si154–N164": 1.9}}, {"state": "saddle 2", "is": "a saddle", "energy_eV": 0.97, "lengths_Å": {"Si154–O172": 2.52, "H173–O128": 1.1, "H150–N164": 1.02, "O172–H173": 1.29, "O128–H150": 2.65, "Si154–N164": 1.93}, "angles_deg": {"H173–O172–Si154": 89, "N164–Si154–O172": 68, "O172–H173–O128": 176, "H150–O128–H173": 51, "O128–H150–N164": 139, "Si154–N164–H150": 101}, "imaginary_wavenumber_per_cm": 164, "stiff_vibrations_per_cm": [1338, 1348, 1453, 1553, 3417, 3850], "bonded_neighbours_Å": {"O128": "H173 1.10, Al109 1.75, Al100 1.81", "H150": "N164 1.02", "Si154": "O114 1.63, C155 1.87, C159 1.91, N164 1.93", "N164": "H150 1.02, C163 1.49, C165 1.49, Si154 1.93", "O172": "H174 0.96", "H173": "O128 1.10"}, "bader_charges_e": {"O128": -1.59, "H150": 0.45, "Si154": 3.06, "N164": -1.27, "O172": -1.27, "H173": 0.65}, "gap_eV": {"r²SCAN+rVV10": 4.57, "HSE06-D3(BJ)": 5.27}, "dipole_e_Å": 0.92}, {"state": "the path's end", "is": "a minimum", "energy_eV": -0.94, "lengths_Å": {"Si154–O172": 1.66, "H173–O128": 0.98, "H150–N164": 1.02, "O172–H173": 1.71, "O128–H150": 3.63, "Si154–N164": 3.81}, "stiff_vibrations_per_cm": [1504, 3209, 3438, 3465], "bonded_neighbours_Å": {"O128": "H173 0.98, Al109 1.78, Al100 1.89", "H150": "N164 1.02", "Si154": "O114 1.66, O172 1.66, C155 1.86, C159 1.87", "N164": "H150 1.02, C163 1.46, C165 1.46", "O172": "H174 0.99, Si154 1.66", "H173": "O128 0.98"}, "bader_charges_e": {"O128": -1.52, "H150": 0.38, "Si154": 3.14, "N164": -1.06, "O172": -1.48, "H173": 0.63}, "gap_eV": {"r²SCAN+rVV10": 5.1, "HSE06-D3(BJ)": 5.82}, "dipole_e_Å": 0.61}, {"state": "the surface after the step", "is": "a minimum", "lengths_Å": {"Si154–O172": 1.66, "H173–O128": 0.97, "O172–H173": 1.92}, "stiff_vibrations_per_cm": [3477, 3631], "bonded_neighbours_Å": {"O128": "H173 0.97, Al109 1.80, Al100 1.91", "Si154": "O114 1.66, O172 1.66, C155 1.86, C159 1.87", "O172": "H174 0.98, Si154 1.66", "H173": "O128 0.97"}, "bader_charges_e": {"O128": -1.49, "Si154": 3.14, "O172": -1.47, "H173": 0.6}, "gap_eV": {"r²SCAN+rVV10": 5.25, "HSE06-D3(BJ)": 5.99}, "band_edges_from_the_vacuum_eV": {"r²SCAN+rVV10": {"highest_filled": -6.16, "lowest_empty": -0.91}, "HSE06-D3(BJ)": {"highest_filled": -6.93, "lowest_empty": -0.94}}, "dipole_e_Å": 0.39}, {"state": "the leaving gas", "is": "a molecule of C₂H₇N", "lengths_Å": {"H150–N164": 1.01}, "stiff_vibrations_per_cm": [1477, 3515], "bonded_neighbours_Å": {"H150": "N164 1.01", "N164": "H150 1.01, C163 1.45, C165 1.45"}, "bader_charges_e": {"H150": 0.34, "N164": -1.03}, "homo_lumo_gap_eV": {"r²SCAN+rVV10": 5.15, "HSE06-D3(BJ)": 5.61}}]}, "structures": {"about": "Positions in Å of the reacting groups and the atoms that hold them, with the vacuum along +z. The slab is periodic in its plane, so two bonded atoms may be printed a cell apart. The minima and saddles are r²SCAN+rVV10's.", "the path's start": "Al100 1.81 5.21 11.42; Al109 3.59 3.14 11.70; O114 1.64 6.71 12.79; O128 3.22 4.67 12.53; H150 2.96 4.76 13.48; Si154 1.61 6.65 14.43; C155 2.35 8.17 15.24; C159 -0.08 6.46 15.21; C163 3.92 5.52 15.51; N164 2.57 5.28 15.03; C165 1.94 4.16 15.71; H166 4.51 4.59 15.43; H167 4.42 6.27 14.89; H168 3.95 5.84 16.56; H169 2.57 3.27 15.61; H170 0.97 3.95 15.27; H171 1.81 4.35 16.79; O172 6.14 8.70 15.00; H173 5.43 8.25 15.46; H174 6.36 8.13 14.22", "saddle 1": "Al100 1.84 5.20 11.48; Al109 3.58 3.22 11.79; O114 1.57 6.77 12.81; O128 3.14 4.66 12.73; H150 2.29 4.71 14.12; Si154 1.49 6.85 14.43; C155 2.75 7.90 15.29; C159 -0.13 7.30 15.25; C163 2.60 4.93 16.23; N164 1.76 5.08 15.01; C165 0.50 4.33 15.27; H166 2.74 3.87 16.42; H167 3.56 5.40 16.09; H168 2.08 5.37 17.08; H169 0.69 3.26 15.14; H170 -0.29 4.64 14.60; H171 0.20 4.51 16.31; O172 5.07 5.55 14.81; H173 4.45 5.23 14.12; H174 5.37 6.39 14.42", "saddle 2": "Al100 1.83 5.18 11.43; Al109 3.59 3.15 11.70; O114 1.67 6.76 12.92; O128 3.16 4.63 12.53; H150 1.73 4.62 14.75; Si154 1.72 6.96 14.54; C155 3.03 7.99 15.39; C159 0.18 7.84 15.23; C163 1.81 5.12 16.74; N164 1.25 5.28 15.37; C165 -0.20 4.94 15.40; H166 1.51 4.15 17.14; H167 2.89 5.19 16.67; H168 1.40 5.90 17.38; H169 -0.30 3.86 15.54; H170 -0.68 5.24 14.48; H171 -0.66 5.45 16.24; O172 3.70 5.41 14.72; H173 3.45 4.98 13.53; H174 4.44 6.01 14.62", "the path's end": "Al100 1.81 5.23 11.43; Al109 3.59 3.14 11.70; O114 1.63 6.71 12.79; O128 3.21 4.66 12.55; H150 0.49 3.27 14.51; Si154 1.64 6.67 14.44; C155 2.64 8.02 15.24; C159 -0.07 6.73 15.22; C163 1.35 2.00 15.85; N164 0.56 3.19 15.52; C165 -0.78 3.12 16.08; H166 0.91 1.08 15.45; H167 2.37 2.12 15.48; H168 1.41 1.90 16.94; H169 -1.32 2.20 15.79; H170 -1.36 3.98 15.75; H171 -0.73 3.14 17.17; O172 2.33 5.26 14.98; H173 2.96 4.71 13.50; H174 1.68 4.60 15.33"}, "run_times": ["search for the lowest product with the learned potential PET-MAD and D3(BJ), 2 runs (174 to 181 atoms): 621 to 733 s each on 16 vCPUs (AMD EPYC, Intel Xeon).", "first guesses at the step's saddles with the learned potential PET-MAD and D3(BJ), 2 runs (174 to 181 atoms): 675 to 880 s each on 16 vCPUs (AMD EPYC, Intel Xeon).", "relaxations with a learned potential, and not DFT, 3 runs (164 to 174 atoms): 44 to 51 s each on one shared H100.", "checks of the proposed structures with the learned potential PET-MAD and D3(BJ), 3 runs (174 to 181 atoms): 57 to 440 s each on 8 vCPUs (AMD EPYC, Intel Xeon).", "r²SCAN+rVV10 relaxation in our DFT code, with the learned potential PET-MAD choosing the steps, 15 runs (154 to 174 atoms): 35 to 104 s each on 16 vCPUs (AMD EPYC).", "r²SCAN+rVV10 single point in our DFT code, with a search for lower electronic states, 20 runs (154 to 174 atoms): 46 to 91 s each on 16 vCPUs (AMD EPYC, Intel Xeon).", "r²SCAN+rVV10 relaxation of a molecule in our DFT code, with the learned potential PET-MAD choosing the steps, 4 runs (3 to 27 atoms): 12 to 38 s each on 8 vCPUs (AMD EPYC).", "r²SCAN+rVV10 single point of a molecule in our DFT code, with a search for lower electronic states, 4 runs (3 to 27 atoms): 15 to 40 s each on 8 vCPUs (AMD EPYC).", "search for the step's paths with the learned potential PET-MAD and D3(BJ) (174 atoms): 7,945 s on 16 vCPUs (AMD EPYC).", "searches for saddles and their ends with a learned potential, and not DFT, 3 runs (174 atoms): 19 to 491 s each on one shared H100.", "turning groups about their bonds, with no energies: 5 s on 4 vCPUs (AMD EPYC).", "r²SCAN+rVV10 search for saddles and their ends in our DFT code, with the learned potential PET-MAD choosing the steps (174 atoms): 2,679 s on 16 vCPUs (AMD EPYC).", "rev-vdW-DF2 single point in our DFT code, with a search for lower electronic states, 2 runs (164 to 171 atoms): 43 to 123 s each on 16 vCPUs (AMD EPYC, Intel Xeon).", "RPBE single point in our DFT code, with a search for lower electronic states, 2 runs (164 to 171 atoms): 26 to 35 s each on 16 vCPUs (AMD EPYC).", "HSE06-D3(BJ) single point in our DFT code, with a search for lower electronic states, 2 runs (164 to 171 atoms): 13 s each on one H200.", "ωB97M-V single point in our DFT code, with a search for lower electronic states, 2 runs (164 to 171 atoms): 22 to 23 s each on one H200.", "rev-vdW-DF2 single point of a molecule in our DFT code, with a search for lower electronic states, 2 runs (3 to 10 atoms): 11 to 25 s each on 8 vCPUs (AMD EPYC, Intel Xeon).", "RPBE single point of a molecule in our DFT code, with a search for lower electronic states, 2 runs (3 to 10 atoms): 6 to 11 s each on 8 vCPUs (AMD EPYC).", "HSE06-D3(BJ) single point of a molecule in our DFT code, with a search for lower electronic states, 2 runs (3 to 10 atoms): 12 to 23 s each on 8 vCPUs (AMD EPYC).", "ωB97M-V single point of a molecule in our DFT code, with a search for lower electronic states, 2 runs (3 to 10 atoms): 34 to 89 s each on 8 vCPUs (AMD EPYC, Intel Xeon).", "rev-vdW-DF2 single points on 5 structures in our DFT code, with a search for lower electronic states (174 atoms): 290 s on 16 vCPUs (Intel Xeon).", "RPBE single points on 5 structures in our DFT code, with a search for lower electronic states (174 atoms): 124 s on 16 vCPUs (AMD EPYC).", "HSE06-D3(BJ) single points on 5 structures in our DFT code, with a search for lower electronic states (174 atoms): 63 s on one H200.", "ωB97M-V single points on 5 structures in our DFT code, with a search for lower electronic states (174 atoms): 107 s on one H200.", "r²SCAN+rVV10 force constants by finite differences in our DFT code, 6 runs (164 to 174 atoms): 492 to 1,045 s each on 16 vCPUs (AMD EPYC, Intel Xeon).", "r²SCAN+rVV10 force constants by finite differences in our DFT code, 2 runs (3 to 10 atoms): 35 to 187 s each on 8 vCPUs (AMD EPYC, Intel Xeon)."]}